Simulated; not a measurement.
{"formula": "Y2TiNbGe2", "space_group": "P-4m2", "property": "magnetic ground state among collinear orders", "method": {"name": "r²SCAN", "program": "dft", "known_error": "On metals with no moment on V to Ni or in an f shell in our tests, it told rightly whether a magnet has a net moment or is an antiferromagnet in 4 of 7, gave moments to 7 of 18 that have no magnetic order, and made weak magnets' moments several times too large. Its competing phases and elements may have used any of our builds. Put on one zero, their energies agreed within 0.13 meV per atom in nine of ten, but about one magnetic run in fifty ended in another state."}, "notes": ["The moments are spins alone, and a site's is that within a sphere whose radius is about 0.4 of its atom's shortest bond.", "r²SCAN can give a metal moments that are too large, or that the real one lacks, and can choose the wrong order."], "caution": "Some of these results are doubtful; see the notes after them.", "structure": {"cell": {"a": 4.023, "c": 7.807}, "sites": [["Y", "2g", 0, 0.5, 0.3474], ["Ti", "1a", 0, 0, 0], ["Nb", "1b", 0.5, 0.5, 0], ["Ge", "2g", 0, 0.5, 0.7574]], "relaxed_in": "r²SCAN", "starting_structure": "a calculated one from the Open Quantum Materials Database"}, "values": {"magnetic_order": "antiferromagnetic", "kind_of_order_is_decided_in_this_method": true, "net_moment_μB_per_formula_unit": 0.0, "site_moments_μB": {"Y": [0.16, -0.16]}, "list_of_orders": [{"order": "the ground state's order (spins opposed in all of the Y–Y pairs at 6.13 Å)", "energy_meV_per_magnetic_atom": -6.2}, {"order": "spins opposed in half of the Ti–Y pairs at 3.38 Å and none of the Y–Y pairs at 6.13 Å (0.4 μB on Ti)", "energy_meV_per_magnetic_atom": -0.3}, {"order": "parallel spins", "energy_meV_per_magnetic_atom": 0}]}, "ground_state": {"method": "r²SCAN", "program": "dft", "energy_above_hull_meV_per_atom": 12}, "notes_on_the_results": {"notes": ["By their coarse meshes of k-points, the list's energies can be several meV off.", "Spins are parallel out to 5.69 Å, and opposed in all of the Y–Y pairs at 6.13 Å and in none at 6.79 Å. The spins form (001) layers 2.4 to 5.4 Å apart, two up and two down.", "This is the lowest state found from seven collinear starts. The list's distances and energies, per Y, are from rougher runs with fewer k-points, on the structure relaxed from parallel spins. With the two compared states relaxed and with the full k-points, this state lies 5.7 meV per Y below parallel spins. The list leaves out the state without moments, which lies at +40."]}}